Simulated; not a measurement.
{"formula": "EuAuSn", "space_group": "Imm2", "property": "Bader charges", "method": {"name": "r²SCAN, with Bader's analysis of the density", "program": "our DFT code", "known_error": "In our tests on over 100 crystals, our DFT code's and VASP's mean charges of an element differed by 0.01 e in the median, and by about 0.3 e at most, in perchlorates, where our DFT code's match a calculation with all the electrons."}, "notes": ["Sites are numbered by element in the order of the structure's list, and are given only where an element's atoms differ by 0.05 e or more.", "A Bader charge is not an oxidation state: in a salt it's usually smaller, and in an alloy it also counts how the atoms share the space.", "Our own script averages the atoms' charges, and gives any maximum of the density on a bond between two like atoms of a non-metal or metalloid to those atoms.", "Electrons between the atoms, as in an electride, count as an atom's unless the density has a maximum there.", "The values leave out spin–orbit coupling.", "The remaining notes are on the crystal's structure and ground state.", "r²SCAN puts Eu's filled 4f levels too high, which narrows the gap of a compound of divalent Eu or closes it, and its volume can be 5% too small.", "r²SCAN can choose the wrong magnetic order in a metal."], "caution": "The crystal's structure or ground state is in some doubt; see the notes after the results.", "values": {"mean_charges_e": {"Eu": 1.35, "Au": -1.12, "Sn": -0.23}, "charges_of_unlike_sites_e": {"Au1": -1.09, "Au2": -1.17, "Au3": -1.07, "Au4": -1.1, "Au5": -1.16}, "mean_basin_volumes_Å3": {"Eu": 20.5, "Au": 28.7, "Sn": 26.6}}, "structure": {"cell": {"a": 4.807, "b": 38.324, "c": 8.234}, "sites": [["Eu", "2a", 0, 0, 0], ["Eu", "2b", 0, 0.5, 0.0838], ["Eu", "4d", 0, 0.0986, 0.0744], ["Eu", "4d", 0, 0.1999, 0.0038], ["Eu", "4d", 0, 0.3004, 0.0806], ["Eu", "4d", 0, 0.3989, 0.0092], ["Au", "4d", 0, 0.0448, 0.375], ["Au", "4d", 0, 0.1406, 0.7083], ["Au", "4d", 0, 0.2559, 0.7079], ["Au", "4d", 0, 0.3448, 0.7089], ["Au", "4d", 0, 0.4402, 0.3767], ["Sn", "4d", 0, 0.0593, 0.7043], ["Sn", "4d", 0, 0.1601, 0.3777], ["Sn", "4d", 0, 0.2397, 0.3767], ["Sn", "4d", 0, 0.3591, 0.3799], ["Sn", "4d", 0, 0.4605, 0.7066]], "relaxed_in": "r²SCAN", "starting_structure": "a measured one from the Crystallography Open Database"}, "ground_state": {"method": "r²SCAN", "program": "our DFT code", "energy_above_hull_meV_per_atom": 0, "magnetic_order": "antiferromagnetic", "kind_of_order_is_decided_in_this_method": false}, "notes_on_the_results": {"notes": ["The remaining notes are on the crystal's structure and ground state.", "The magnetic order is undecided, since the lowest states are too close to rank with confidence.", "Spin–orbit coupling takes the ground state's density of states at the Fermi level from 0.50 to 0.91 per eV per atom. So large a change may come from a sharp peak, and is then unreliable."]}, "run_times": {"this_property": ["Our DFT code, r²SCAN single point with Bader charges (60 atoms, 60 k-points, spin-polarised): 17 min on 32 vCPUs (Intel Xeon)."]}}